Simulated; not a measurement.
{"formula": "Cs2Pb2TeS2", "space_group": "C2/m", "property": "electric field gradients and quadrupole couplings", "method": {"name": "r²SCAN+rVV10", "program": "dft", "known_error": "In our tests on 74 crystals, 83 quadrupole couplings of various elements lay typically 10% from the measured ones, and within 25% four times in five, though small ones can be far off."}, "notes": ["The gradients are for atoms at rest. Vzz is the tensor's principal value of largest size. A coupling is the size of eQVzz/h, for the isotope's tabulated quadrupole moment Q (Stone, IAEA, INDC(NDS)-0833, 2021).", "Spin–orbit coupling is left out, which can move the gradients at and beside Pb and Te. In our tests it moved some heavy elements' by next to nothing, and Bi's in Bi₂Se₃ by over half.", "We haven't compared a gradient at Pb with measurement, so the known error doesn't cover it.", "The remaining notes are on the crystal's structure and ground state.", "Without spin–orbit coupling, the gap in r²SCAN+rVV10 of a compound of Pb, Bi or Po can be far wider than the real one, as it is in PbTe and Bi₂Te₃.", "With spin–orbit coupling a gap in r²SCAN+rVV10 is usually too narrow, so it needn't be nearer the real one than the gap without."], "caution": "Some of these results are doubtful; see the notes after them.", "values": {"sites": {"Cs": {"Vzz_1e21_V_per_m2": 7.02, "asymmetry": 0.23, "isotope": "133Cs", "quadrupole_coupling_size_MHz": 0.582, "highest_NQR_line_MHz": 0.124}, "Pb": {"Vzz_1e21_V_per_m2": 27.8, "asymmetry": 0.81}, "Te": {"Vzz_1e21_V_per_m2": 30.6, "asymmetry": 0.07}, "S": {"Vzz_1e21_V_per_m2": 4.0, "asymmetry": 0.49, "Vzz_axis": "towards a neighbouring Pb", "isotope": "33S", "quadrupole_coupling_size_MHz": 6.71, "highest_NQR_line_MHz": 3.48}}}, "structure": {"cell": {"a": 15.12, "b": 4.694, "c": 9.334, "beta": 119.41}, "sites": [["Cs", "4i", 0.4545, 0, 0.2667], ["Pb", "4i", 0.2149, 0, 0.3114], ["Te", "2a", 0, 0, 0], ["S", "4i", 0.1529, 0, 0.5312]], "relaxed_in": "r²SCAN+rVV10", "starting_structure": "a calculated one from the Alexandria database"}, "ground_state": {"method": "r²SCAN+rVV10", "program": "dft", "energy_above_hull_meV_per_atom": 96, "magnetic_order": "none"}, "notes_on_the_results": {"notes": ["By Löwdin's projections, S's p orbital along the axis of Vzz holds 1.48 electrons, and the two across it 1.60 each on average. These counts move charge from anions to cations, so they compare only between sites with like neighbours, and to about 0.03 electron. In our tests an imbalance of under 0.2 electron followed the gradient poorly.", "Where the asymmetry is near 1, Vzz's sign and axis say little."]}, "run_times": {"this_property": ["r²SCAN+rVV10 single point with electric field gradients (7 atoms, 144 k-points): 18 s on 4 vCPUs (AMD EPYC).", "r²SCAN+rVV10 single point (7 atoms, 144 k-points): 13 s on 4 vCPUs (AMD EPYC).", "Together these used 2.1 vCPU-minutes."]}}